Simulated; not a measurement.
{"formula": "Mg4Ni3Cu", "space_group": "P4/mmm", "property": "relaxed structure and formation energy", "method": {"name": "r²SCAN", "program": "dft", "known_error": "On magnetic metals in our tests, it missed measured formation enthalpies by 0.08 eV per atom and volumes by 2% on average. Its competing phases and elements may have used any of our builds. Put on one zero, their energies agreed within 0.13 meV per atom in nine of ten, but about one magnetic run in fifty ended in another state."}, "notes": ["A learned potential took the relaxation's first steps, and DFT finished it. No distortion of lower symmetry was looked for, except any that an order of spins or orbitals brings, so the crystal may be unstable against one.", "The hull is built from a list of measured and predicted phases of these elements, in the same method. Most of those were relaxed by a learned potential and then loosely by DFT, which in a few left the potential's cell as it was.", "In our tests the cohesive energies of 22 transition metals missed by 0.4 eV per atom on average, and a compound carries its elements' errors in proportion.", "The states at the Fermi level are averaged over about 0.1 eV.", "A label such as Ni1 counts that element's sites, in the structure's order.", "The formation energy is relative to hcp Mg, ferromagnetic fcc Ni and fcc Cu.", "Our list of phases has no other structure of this formula, so none was compared."], "caution": "Some of these results are doubtful; see the notes after them.", "structure": {"cell": {"a": 4.315, "c": 6.057}, "sites": [["Mg", "4i", 0, 0.5, 0.2462], ["Ni", "1a", 0, 0, 0], ["Ni", "1b", 0, 0, 0.5], ["Ni", "1c", 0.5, 0.5, 0], ["Cu", "1d", 0.5, 0.5, 0.5]], "relaxed_in": "r²SCAN", "before_relaxation": {"source": "a calculated one from the Alexandria database", "space_group": "P4/mmm", "cell": {"a": 4.354, "c": 6.113}, "sites": [["Mg", "4i", 0, 0.5, 0.2455], ["Ni", "1a", 0, 0, 0], ["Ni", "1b", 0, 0, 0.5], ["Ni", "1c", 0.5, 0.5, 0], ["Cu", "1d", 0.5, 0.5, 0.5]]}}, "values": {"formation_energy_eV_per_atom": -0.074, "energy_above_hull_meV_per_atom": 64, "cohesive_energy_eV_per_atom": 3.16, "band_gap_eV": 0.0, "states_at_fermi_level_per_eV_per_atom": 0.42, "unenhanced_sommerfeld_coefficient_mJ_per_K2_per_mol_of_atoms": 0.99, "density_g_per_cm3": 4.96, "volume_Å3_per_atom": 14.1, "magnetic_order": "ferromagnetic", "kind_of_order_is_decided_in_this_method": true, "net_moment_μB_per_formula_unit": 0.64, "dimensions_of_bonding": 3, "is_polar": false, "nearest_neighbours_Å": {"Mg–Ni": 2.62, "Mg–Cu": 2.65}, "neighbours": {"Mg": "6 Ni (4 at 2.62 and 2 at 2.65 Å), 2 Cu at 2.65 Å and 6 Mg (1 at 2.98, 4 at 3.05 and 1 at 3.07 Å)", "Ni1": "8 Mg at 2.62 Å and 6 Ni (2 at 3.03 and 4 at 3.05 Å)", "Ni2": "8 Mg at 2.65 Å, 2 Ni at 3.03 Å and 4 Cu at 3.05 Å", "Ni3": "8 Mg at 2.62 Å, 2 Cu at 3.03 Å and 4 Ni at 3.05 Å", "Cu": "8 Mg at 2.65 Å and 6 Ni (2 at 3.03 and 4 at 3.05 Å)"}, "lowest_mixture_of_other_formulas": [{"formula": "Mg4NiCu", "space_group": "P6_222", "share_of_atoms": 0.5, "formation_energy_eV_per_atom": -0.113, "structure_is_from": "the Materials Project"}, {"formula": "MgNi2", "space_group": "P6_3/mmc", "share_of_atoms": 0.417, "formation_energy_eV_per_atom": -0.167, "structure_is_from": "the Materials Project"}, {"formula": "Mg2NiCu3", "space_group": "R-3m", "share_of_atoms": 0.083, "formation_energy_eV_per_atom": -0.137, "structure_is_from": "Alexandria"}], "energy_above_that_mixture_meV_per_atom": 64}, "notes_on_the_results": {"notes": ["DFT often gives a metal weak moments that the real one lacks, so this one's may not be real."]}, "run_times": {"relaxation_and_ground_state": ["The learned potential PET-OMat, first guess at the structure, which DFT may not use (8 atoms): 12 s on 4 vCPUs (AMD EPYC).", "r²SCAN single point, 12 runs: from 4 s (8 atoms, 256 k-points, light settings) to 1.8 min (16 atoms, 128 k-points, spin-polarised, light settings) on 4 vCPUs, summing to 5.8 min.", "r²SCAN single point (16 atoms, 384 k-points, spin-polarised): 30 s on 16 vCPUs (Intel Xeon).", "r²SCAN relaxation, 2 runs (spin-polarised): 10 s (8 atoms, 360 k-points, 5 steps) and 44 s (16 atoms, 384 k-points, 4 steps) on 16 vCPUs (Intel Xeon).", "r²SCAN single point, 2 runs (16 atoms, 128 k-points, spin-polarised, light settings): 2.0 to 4.6 min each on 4 vCPUs (AMD EPYC).", "r²SCAN single point (16 atoms, 128 k-points, spin-polarised, light settings): 81 s on 16 vCPUs (Intel Xeon).", "r²SCAN single point with band energies (8 atoms, 768 k-points, bands at 193 k-points, spin-polarised): 14 s on 16 vCPUs (Intel Xeon).", "Together these used 98 vCPU-minutes."]}}